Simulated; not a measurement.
{"property": "capture of carriers at a defect's level", "host": "wurtzite ZnO", "formula": "ZnO", "space_group": "P6_3mc", "defect": "Sn on a site of Zn next to a vacancy of Zn", "symbol": "Sn_Zn–v_Zn", "level": "(+1/0)", "series": ["Capture at the levels of Sn_Zn–v_Zn in wurtzite ZnO", "Capture at the (+1/0) level of Sn_Zn in wurtzite ZnO, alone and with a neighbouring defect", "Capture at the (+1/0) level of v_Zn in wurtzite ZnO, alone and with a neighbouring defect"], "method": "Every value is calculated by DFT, and not measured, in our plane-wave PAW DFT code. Each is under its method's name: the screened hybrid HSE06; DD-r²SCAN, which is r²SCAN with a share of 1/ε∞ = 0.229 of unscreened exact exchange; the middle-range hybrid HISS; or plain r²SCAN, whose gap is too narrow. The cell has 140 sites, on r²SCAN's lattice, with one mean-value k-point and smooth cutoffs centred on 510 eV (HSE06 and HISS) and 540 eV (DD-r²SCAN and r²SCAN). Each charge's start came from a search of many sites, shapes and spins in r²SCAN and HSE06, on an earlier build. HSE06 relaxed those starts. To find two states that a downhill path joins, one charge's structure is then given the other charge and relaxed. Each method relaxed both states at those spins, and followed each along the line through the minima, with closed shells kept unpolarised. Lower electronic states were searched for at both minima's structures, and not at the other points. The points take a looser SCF tolerance than the default, which moved a test's energy by under 0.2 meV. Where the carrier leaves its orbital on the defect, the difference of the two curves is extended as a straight line. Levels have Kumagai and Oba's correction (Phys. Rev. B 89, 195205), and count from that method's own band edges. The ions beyond the cell are added, as a second vibration that a point charge displaces, to the relaxation energies, Huang–Rhys factors, light, barriers and cross-sections. Cross-sections follow Alkauskas, Yan and Van de Walle (Phys. Rev. B 90, 075202), on each method's anharmonic curves. All take HSE06's electron–phonon coupling with the bands within 26 meV of the edge, uncorrected for the cell's charge, and a point charge's Sommerfeld factor at HSE06's harmonic mean mass. That analysis is by our own code. There is no spin–orbit coupling, dispersion term, vibrational entropy or narrowing of the gap by vibrations.", "lab_check": {"result": "This kind missed most of the marks that were set before it was compared with measurements. Only its levels passed. The figures are HSE06's, mostly for Si, Ge and GaN, and no gate oxide or silicon nitride was checked.", "levels": "Passed in HSE06 and DD-r²SCAN, and missed in the other two. 55 of 57 were found, and missed by 0.13 eV on average (10% of the gap), and by up to 0.67. DD-r²SCAN's missed by 0.13, HISS's by 0.18 and r²SCAN's by 0.28. Differences within a host missed by 0.14 eV, which is 90% of their mean size, though those over 0.2 eV had the right sign in 93% of pairs. The only three in oxides (Ga₂O₃ and ZnO) were all about 0.4 eV too shallow (34 to 71% of their depth). HSE06's gaps of GaN and AlN are 8% too narrow, and the other hybrids' 5 to 16% too wide. Oxides' gaps may be further off.", "relaxation_energies": "Missed. 20 were too large by 0.17 eV on average (53% of the measured mean), as an offset and not a factor, and the other hybrids' were larger still. In GaN about 0.07 eV of that comes from how the measured ones are defined. Changes within a host were good to 28%, and those over 0.1 eV had the right sign in 96% of pairs. Ten phonon energies were 37% too low, largely as they leave out the ions beyond the cell.", "light": "Missed. All 16 energies were too low, by 0.45 eV on average (17%; DD-r²SCAN's missed by 12% and HISS's by 11%) and by up to 1.3 in ZnO, though changes over 0.2 eV within a host all had the right sign. Ten widths in GaN were within 11% on average, but their order was unreliable.", "cross_sections": "Missed badly. 30 of 44 got a value. The 16 that release under three times their relaxation energy were off by a median factor of 10, and by up to 10⁵. The other 14 were off by a median factor of about 6,000, and by up to 10¹⁰ or more, nearly all too low, as were all 7 at attractive centres.", "barriers": "Missed. The cross-sections' own had a value for only 11, which missed by 0.02 eV on average, or as much as their size. Of the 16 classical barriers on the curves, 8 were under 0.1 eV, and the rest were 0.12 to 2.3 eV. So a high barrier or a small cross-section here doesn't show that the real capture is slow."}, "known_error": "A random sample, of 69 levels of 25 defects, was repeated in HSE06 in a cell about twice as large, at one k-point. In gaps over 2 eV the levels moved by 0.3% of the gap on average, the relaxation energies by 1.5% of their mean and the barriers by 5% of theirs. In narrower gaps those were 1.3%, 7% and 27%, the last mostly in a few cases. Cross-sections typically moved under twofold, but at worst by over 10⁵ (in Ge). By the later, fuller set of those repeats, about one in nine distances between the minima, and one in seven Huang–Rhys factors, moved by 10% or more. Searching 26 crossings in all coordinates changed their barriers by about 20% of their mean, and lowered 5 by over 0.1 eV. In a small cell, VASP's HSE06 repeated 172 sums of the two relaxation energies to 0.3% of their mean in the wider gaps, and to 0.5% in the narrower. In one more it ended in another electronic state, and was 55% higher. A barrier that rests on an extended curve is rough. Searching 61 defects again, with three times the random moves, found a lower state at 7 of their 183 stable charges (4%).", "definitions": "Q is the mass-weighted distance along the straight line from the higher charge's minimum (x = 0) to the lower's (x = 1). A charge's relaxation energy is its energy at the other's structure above its own minimum. Its phonon energy is from the cell's curvature along Q about that minimum, and its Huang–Rhys factor counts the phonons in its relaxation. A barrier on the curves is the least classical energy at which the two states meet, with the carrier at its band's edge. Tunnelling or a crossing off the line can make a real activation energy far lower, and a repulsive centre's field adds to it. Marcus's is (released − λ)²/4λ, for the mean relaxation energy λ, where the two are within twofold. A capture is inverted if it releases more than the final charge's relaxation energy. Light's energies are vertical ones, between the level and that band's edge. They're given where they lie in the gap and both charges keep the carrier on the defect, and don't show that it glows. A width is at half height, for a Gaussian. It takes one vibration along the line for all those in the cell, and so is narrower than they would give wherever soft and stiff ones both take part. A cross-section is for direct capture by many phonons alone, into one final structure, and is the coefficient over √(3kT/m), with the density-of-states mass. It leaves out capture through excited or hydrogen-like states, other vibrations, Auger capture and light, so a real one can be far larger. The carrier is taken to be in its band, though many oxides trap holes by themselves. A host's atom between the sites, with an empty site beside it, has sometimes just swung aside by about 1 Å, with its bonds whole. A small v is a vacancy.", "notes_with_values_in_HSE06_unless_they_name_another_method": ["Some of these results are doubtful; see the notes after them."], "band_gap_eV": {"HSE06": 2.54, "DD-r²SCAN": 3.35, "HISS": 3.46, "r²SCAN": 1.26}, "level_above_valence_band_eV": {"HSE06": 0.49, "DD-r²SCAN": 1.01, "HISS": 1.02, "r²SCAN": -0.02}, "distance_between_the_minima_u½Å": {"HSE06": 2.51, "DD-r²SCAN": 2.62, "HISS": 2.69, "r²SCAN": 0.86}, "longest_move_of_an_atom_Å": {"HSE06": 0.17, "DD-r²SCAN": 0.18, "HISS": 0.19, "r²SCAN": 0.04}, "part_of_each_relaxation_energy_from_ions_beyond_the_cell_eV": 0.21, "states": [{"charge": 1, "net_spin_μB": 1, "structure_in_HSE06": "One Sn lies 0.50 Å from a 4-fold site of Zn, with 5 O at 1.92 to 2.28 Å. A 4-fold site of Zn is empty, 2.77 Å from the Sn.", "relaxation_is_a_rough_one_from_an_extended_curve_in": "r²SCAN", "relaxation_energy_eV": {"HSE06": 0.56, "DD-r²SCAN": 0.76, "HISS": 0.92, "r²SCAN": 0.27}, "phonon_energy_meV": {"HSE06": 25, "DD-r²SCAN": 27, "HISS": 28, "r²SCAN": 26}, "Huang_Rhys_factor": {"HSE06": 17.0, "DD-r²SCAN": 24.0, "HISS": 29.0, "r²SCAN": 5.3}}, {"charge": 0, "net_spin_μB": 0, "structure_in_HSE06": "One Sn lies 0.51 Å from a 4-fold site of Zn, with 5 O at 1.92 to 2.24 Å. A 4-fold site of Zn is empty, 2.77 Å from the Sn.", "relaxation_energy_eV": {"HSE06": 0.88, "DD-r²SCAN": 0.98, "HISS": 1.08, "r²SCAN": 0.29}, "phonon_energy_meV": {"HSE06": 31, "DD-r²SCAN": 32, "HISS": 34, "r²SCAN": 31}, "Huang_Rhys_factor": {"HSE06": 24.0, "DD-r²SCAN": 27.0, "HISS": 29.0, "r²SCAN": 5.7}}], "electron_capture": {"reaction": "Sn_Zn–v_Zn(+1) + e⁻ → Sn_Zn–v_Zn(0)", "centre": "attractive", "energy_released_eV": {"HSE06": 2.06, "DD-r²SCAN": 2.34, "HISS": 2.44, "r²SCAN": 1.28}, "Marcus's_barrier_eV": {"HSE06": 0.62, "DD-r²SCAN": 0.62, "HISS": 0.52, "r²SCAN": 0.89}, "emitted_light_eV": {"HSE06": 1.17, "DD-r²SCAN": 1.36, "HISS": 1.36, "r²SCAN": 0.99}, "its_width_at_0_K_eV": {"HSE06": 0.45, "DD-r²SCAN": 0.46, "HISS": 0.48, "r²SCAN": 0.31}, "absorbed_light_that_frees_the_carrier_eV": {"DD-r²SCAN": 3.1, "HISS": 3.36}, "doubts_on_the_cross_section": "An attractive centre often captures much faster through its hydrogen-like states.", "direct_multiphonon_cross_section_at_300_K_cm²": {"HSE06": 1.6e-19, "DD-r²SCAN": 1.6e-20, "r²SCAN": 1.1e-21}, "its_range_among_the_hybrids_in_decades": 1.0, "in_HSE06": {"coupling_eV_per_u½Å": 0.0035, "coupling_taken_at": "Sn_Zn–v_Zn(0)", "Sommerfeld_factor_at_300_K": 8.9, "coefficient_at_300_K_cm³_per_s": 3.9e-12, "cross_section_cm²": {"150 K": 1.7e-20, "450 K": 8.9e-19}, "its_activation_energy_near_300_K_eV": 0.11}}, "hole_capture": {"reaction": "Sn_Zn–v_Zn(0) + h⁺ → Sn_Zn–v_Zn(+1)", "centre": "neutral", "energy_released_eV": {"HSE06": 0.49, "DD-r²SCAN": 1.01, "HISS": 1.02, "r²SCAN": -0.02}, "barrier_rests_on_an_extended_curve_in": "DD-r²SCAN and HISS", "barrier_on_the_curves_eV": {"HSE06": 0.0, "DD-r²SCAN": 0.01, "HISS": 0.0, "r²SCAN": 0.08}, "Marcus's_barrier_eV": {"HSE06": 0.02, "DD-r²SCAN": 0.01, "HISS": 0.0, "r²SCAN": 0.08}, "emitted_light_eV": {"DD-r²SCAN": 0.24, "HISS": 0.1}, "absorbed_light_that_frees_the_carrier_eV": {"HSE06": 1.37, "DD-r²SCAN": 1.99, "HISS": 2.1, "r²SCAN": 0.27}, "doubts_on_the_cross_section": "A value over 2.5e-14 cm² passes what s-wave scattering allows at 300 K, so it only shows that the capture is very fast.", "direct_multiphonon_cross_section_at_300_K_cm²": {"HSE06": 4.4e-14, "DD-r²SCAN": 2.8e-14, "r²SCAN": 2e-16}, "its_range_among_the_hybrids_in_decades": 0.2, "in_HSE06": {"coupling_eV_per_u½Å": 0.041, "coupling_taken_at": "Sn_Zn–v_Zn(+1)", "Sommerfeld_factor_at_300_K": 1.0, "coefficient_at_300_K_cm³_per_s": 3.9e-07, "cross_section_cm²": {"150 K": 6.9e-14, "450 K": 3.2e-14}, "its_activation_energy_near_300_K_eV": -0.02}}, "agreement_between_methods": {"the_level_lies": {"in the gap's lower half": "HSE06, DD-r²SCAN and HISS", "outside the gap": "r²SCAN"}, "the_lower_barrier_on_the_curves_is": {"the hole's": "HSE06, DD-r²SCAN, HISS and r²SCAN"}, "the_electron's_capture_is": {"inverted": "HSE06, DD-r²SCAN, HISS and r²SCAN"}, "the_hole's_capture_is": {"not inverted": "HSE06 and r²SCAN", "inverted": "DD-r²SCAN and HISS"}, "range_of_λ_among_the_hybrids_as_percent_of_its_mean": 32}, "atoms_in_HSE06": {"orbital_that_takes_the_carrier": "By Löwdin's projections at x = 0.5 and one k-point, which can make like atoms differ, it has 69% on O7 (mostly p), and 4% on the half of the atoms that is furthest from the defect.", "bonds_and_near_distances_that_change_most_Å_from_+1_to_0": ["Zn1–O7 2.013 → 1.889", "Zn2–O7 2.007 → 1.886", "O7–Zn3 1.998 → 1.877", "O5–O1 3.373 → 3.453", "O4–O7 3.632 → 3.558", "O5–O4 3.505 → 3.573", "Zn2–O9 1.960 → 2.017", "Zn3–O10 1.950 → 2.003", "Zn1–O8 1.959 → 2.012"], "shortest_distances_between_a_vacancy's_neighbours_Å": ["O–O 3.11 → 3.14 (3.21 in the perfect crystal)", "O–O 3.37 → 3.45 (3.21 in the perfect crystal)", "O–O 3.47 → 3.43 (3.21 in the perfect crystal)", "O–O 3.51 → 3.57 (3.24 in the perfect crystal)", "O–O 3.56 → 3.55 (3.24 in the perfect crystal)", "O–O 3.63 → 3.56 (3.24 in the perfect crystal)"], "columns": "atom | place at x = 0, in Å from the defect's middle | move to x = 1, in Å | moments at x = 0 and 1, in μB | Bader charges likewise", "nearest_atoms": ["Sn1 | -0.78 0.45 1.05 | -0.01 0.00 -0.01 | 0.00 0.00 | 2.47 2.47", "O1 | 0.90 -0.49 1.05 | -0.03 -0.02 0.06 | 0.00 0.00 | -1.27 -1.27", "O2 | -2.51 -0.49 0.92 | -0.01 -0.01 0.00 | 0.00 0.00 | -1.30 -1.30", "O3 | -0.82 2.43 0.92 | 0.00 0.01 0.00 | 0.00 0.00 | -1.30 -1.30", "O4 | -0.96 0.56 -1.21 | -0.03 0.01 0.02 | 0.00 0.00 | -1.30 -1.30", "O5 | 0.79 -2.44 -1.70 | -0.02 -0.06 -0.01 | 0.01 0.00 | -1.28 -1.28", "O6 | -0.85 0.49 3.20 | -0.01 0.01 0.00 | 0.00 0.00 | -1.31 -1.31", "O7 | 2.64 0.61 -1.74 | -0.10 -0.04 0.05 | 0.82 0.00 | -0.77 -1.28", "Zn1 | 2.38 0.47 -3.73 | 0.01 0.01 0.17 | 0.02 0.00 | 1.32 1.30", "Zn2 | 4.11 -0.54 -1.00 | -0.12 0.08 -0.05 | 0.02 0.00 | 1.32 1.31", "Zn3 | 2.40 2.46 -1.02 | 0.02 -0.12 -0.05 | 0.02 0.00 | 1.32 1.30", "O8 | 2.41 2.35 -4.27 | 0.00 0.00 -0.01 | 0.01 0.00 | -1.30 -1.31", "O9 | 5.63 0.49 -1.70 | 0.03 0.00 0.01 | 0.03 0.00 | -1.29 -1.30", "O10 | 4.03 3.29 -1.69 | 0.02 0.04 0.01 | 0.03 0.00 | -1.29 -1.31"]}, "curves_in_HSE06": {"columns": "x | Q in u½Å | the cell's energy in eV above its own minimum, of Sn_Zn–v_Zn(+1) | of Sn_Zn–v_Zn(0). Brackets mark a point that the curve leaves out, as one charge's electrons are changing their state there or before it, and a dash one that wasn't obtained.", "points": ["-2.40 | -6.02 | 2.582 | (5.946)", "-1.73 | -4.34 | 1.386 | 4.206", "-1.12 | -2.81 | 0.593 | 2.714", "-0.55 | -1.38 | 0.145 | 1.534", "0.00 | 0.00 | 0.000 | 0.674", "0.25 | 0.63 | 0.029 | 0.388", "0.50 | 1.25 | 0.112 | 0.176", "0.75 | 1.88 | 0.229 | 0.045", "1.00 | 2.51 | 0.354 | 0.000", "1.44 | 3.62 | (0.625) | 0.151", "1.88 | 4.70 | (1.121) | 0.614", "2.31 | 5.78 | – | 1.414", "2.75 | 6.88 | – | 2.615"]}, "host_crystal": {"primitive_cell_Å": ["3.2354 0.0000 0.0000", "-1.6177 2.8020 0.0000", "0.0000 0.0000 5.2115"], "supercell_matrix": [[2, 4, -1], [1, -3, -1], [-4, -3, -1]], "nearest_image_Å": 12.4, "means_over_directions_in_r²SCAN": {"optical_permittivity": 4.36, "static_permittivity": 9.08, "mean_longitudinal_optical_phonon_meV": 70}, "masses_of_one_band_and_valley_in_HSE06": {"electron": {"density_of_states": 0.25, "harmonic_mean": 0.25}, "hole": {"density_of_states": 1.7, "harmonic_mean": 0.7}}}, "notes_on_the_results": {"notes_with_values_in_HSE06_unless_they_name_another_method": ["In DD-r²SCAN the carrier changes its orbital on the defect between the minima. The curves keep to one orbital, so barriers beyond that change are less sure.", "In HISS an atom ended over 0.25 Å from its start, so the values are for another structure than HSE06's.", "In r²SCAN the level lies outside the gap, so one of the two charges would give up its carrier to a band."]}, "run_times": ["HSE06 relaxation and search for lower electronic states in our DFT code, 3 runs (139 atoms): 19 to 25 s each on one H100.", "HSE06 in our DFT code: both charges' relaxations, the points of both curves, and the searches for lower electronic states (139 atoms): 161 s on one H100.", "HSE06 relaxation of the perfect supercell, and band edges in the primitive cell, in our DFT code (140 atoms): 13 s on one H200.", "HSE06 electron–phonon couplings with the band edges in our DFT code (139 atoms): 101 s on one H100.", "DD-r²SCAN in our DFT code: both charges' relaxations, the points of both curves, and the searches for lower electronic states (139 atoms): 204 s on one H100.", "DD-r²SCAN relaxation of the perfect supercell, and band edges in the primitive cell, in our DFT code (140 atoms): 17 s on one H200.", "HISS in our DFT code: both charges' relaxations, the points of both curves, and the searches for lower electronic states (139 atoms): 200 s on one H100.", "HISS relaxation of the perfect supercell, and band edges in the primitive cell, in our DFT code (140 atoms): 26 s on one H200.", "r²SCAN in our DFT code: both charges' relaxations, the points of both curves, and the searches for lower electronic states (139 atoms): 687 s on 32 vCPUs (Intel Xeon 6975P-C).", "r²SCAN relaxation of the perfect supercell, and band edges in the primitive cell, in our DFT code (140 atoms): 12 s on 32 vCPUs (AMD EPYC)."]}